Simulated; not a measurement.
{"formula": "Ni8Si2P", "space_group": "C2/m", "property": "Bader charges", "method": {"name": "r²SCAN, with Bader's analysis of the density", "program": "our DFT code", "known_error": "In our tests on over 100 crystals, our DFT code's and VASP's mean charges of an element differed by 0.01 e in the median, and by about 0.3 e at most, in perchlorates, where our DFT code's match a calculation with all the electrons."}, "notes": ["Sites are numbered by element in the order of the structure's list, and are given only where an element's atoms differ by 0.05 e or more.", "A Bader charge is not an oxidation state: in a salt it's usually smaller, and in an alloy it also counts how the atoms share the space.", "Our own script averages the atoms' charges, and gives any maximum of the density on a bond between two like atoms of a non-metal or metalloid to those atoms.", "Electrons between the atoms, as in an electride, count as an atom's unless the density has a maximum there."], "structure": {"cell": {"a": 13.155, "b": 3.771, "c": 5.087, "beta": 109.39}, "sites": [["Ni", "4i", 0.1041, 0, 0.4307], ["Ni", "4i", 0.1572, 0, 0.948], ["Ni", "4i", 0.2986, 0, 0.7221], ["Ni", "4i", 0.4808, 0, 0.2289], ["Si", "4i", 0.32, 0, 0.304], ["P", "2a", 0, 0, 0]], "relaxed_in": "r²SCAN", "starting_structure": "a calculated one from the Alexandria database"}, "values": {"mean_charges_e": {"Ni": -0.1, "Si": 0.54, "P": -0.3}, "charges_of_unlike_sites_e": {"Ni1": -0.05, "Ni2": -0.2, "Ni3": -0.12, "Ni4": -0.01}, "mean_basin_volumes_Å3": {"Ni": 10.8, "Si": 10.3, "P": 12.0}}, "ground_state": {"method": "r²SCAN", "program": "our DFT code", "energy_above_hull_meV_per_atom": 40, "magnetic_order": "none"}, "run_times": {"this_property": ["Our DFT code, r²SCAN single point with Bader charges (11 atoms, 800 k-points): 36 s on 16 vCPUs (AMD EPYC)."]}}